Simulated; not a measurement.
{"formula": "BaLa3Mn4O12", "space_group": "Pmm2", "property": "electric field gradients and quadrupole couplings", "method": {"name": "r²SCAN+U (U = 1.7 eV on Mn)", "program": "dft", "known_error": "In our tests on 74 crystals, none a known magnet or with a U, 83 quadrupole couplings lay typically 10% from the measured ones, but small ones can be far off, and in four salts with nearly degenerate d orbitals Fe's Mössbauer splittings were mostly 1.6 to 3 times too large."}, "notes": ["The gradients are those of the magnetic state, whose order, uneven filling of the orbitals or slight distortion can give a site a gradient or an asymmetry that the structure's symmetry forbids.", "The remaining notes are on the crystal's structure and ground state.", "r²SCAN+U can choose the wrong magnetic order, or give one to a crystal that really has none."], "caution": "Some of these results are doubtful; see the notes after them.", "structure": {"cell": {"a": 5.531, "b": 7.793, "c": 5.571}, "sites": [["Ba", "1a", 0, 0, 0.0004], ["La", "1b", 0, 0.5, 0.0075], ["La", "1c", 0.5, 0, 0.5087], ["La", "1d", 0.5, 0.5, 0.5077], ["Mn", "2g", 0, 0.2513, 0.5033], ["Mn", "2h", 0.5, 0.2514, 0.0029], ["O", "1a", 0, 0, 0.4717], ["O", "1b", 0, 0.5, 0.5629], ["O", "1c", 0.5, 0, 0.0652], ["O", "1d", 0.5, 0.5, 0.9503], ["O", "4i", 0.2498, 0.2865, 0.2526], ["O", "4i", 0.2615, 0.2327, 0.7405]], "relaxed_in": "r²SCAN+U (U = 1.7 eV on Mn)", "starting_structure": "a calculated one from the Alexandria database"}, "values": {"sites": null}, "ground_state": {"method": "r²SCAN+U", "program": "dft", "energy_above_hull_meV_per_atom": 0, "magnetic_order": "ferromagnetic", "kind_of_order_is_decided_in_this_method": false}, "notes_on_the_results": {"notes": ["The gradients are for atoms at rest. Vzz is the tensor's principal value of largest size, in 10²¹ V/m², and η its asymmetry. C_Q is the size of eQVzz/h, for ⁵⁵Mn, which has spin 5/2 and Q = +330 mb (Stone, IAEA, INDC(NDS)-0833, 2021). A site's number counts its element's sites in the structure's order. None is given as a value, since a gradient at Mn didn't settle.", "The gradient at Mn1 didn't settle, since its Vzz of about +0.31 changes by 0.17 on a coarser mesh of k-points.", "The gradient at Mn2 didn't settle, since its Vzz of about −0.54 changes by 0.20 on a coarser mesh of k-points.", "Vzz at other sites: Ba +6.77, La1 −6.61 (with η = 0.80, so of unsure sign), La2 −3.31, La3 −5.01, O1 +8.76, O2 +7.45, O3 +8.05, O4 +7.79, O5 +7.58, O6 +8.25.", "At another element's site that isn't called unsure, a coarser mesh of k-points may change the gradient by up to a quarter, or by 0.04 × 10²¹ V/m² where it is small.", "The remaining notes are on the crystal's structure and ground state.", "The electrons with a U may settle in several states, and this is the lowest that a search found in this cell.", "The crystal comes out as a metal with its U, which suits insulators: a U favours moments, and an order of charges or orbitals that would open a gap can be missed."]}, "run_times": {"this_property": ["r²SCAN+U single point with electric field gradients, 2 runs (20 atoms, spin-polarised): 83 s (392 k-points) and 2.3 min (768 k-points) on 16 vCPUs (AMD EPYC)."]}}